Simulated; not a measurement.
{"material": "amorphous Hf₆₀Ti₂₆Zr₁₄ oxide", "family": "amorphous high-κ oxides", "design": {"base": "Hf", "second": "Ti", "second_percent": 26, "third": "Zr", "third_percent": 14, "fourth": null, "fourth_percent": 0, "nitrogen": 0}, "nominal_atomic_percent": {"Hf": 20.0, "O": 66.67, "Ti": 8.67, "Zr": 4.67}, "method": "One cell of this glass, which learned potentials quenched from the melt and DFT then relaxed. One cell's values scatter about the glass's. Springs kept the hot anions from pairing. So fast a quench leaves more disorder than a real glass has, and the composition may really crystallise or unmix. VASP then calculated the cells in r²SCAN+rVV10 at one k-point, without spin. A cell counts as relaxed if no force is over 0.15 eV/Å. A learned potential proposes how the ions follow a strain or a field, and directions in which it slides are pinned. That can leave one cell's modulus a fifth too high. The moduli are Voigt's averages, an upper bound. Neighbours are counted within 1.32 times the cation's usual distance to its three nearest anions, and their means are over the cations. The mean bond length averages each kind of bond's median. The formation energy is from the elements' crystals and molecules, whose runs had their own cutoff and k-meshes, with no correction. The electrons' responses are plain r²SCAN's. The spectrum is of independent electrons on a finer mesh, with the empty bands raised by HSE06's shift. Tauc's line is fitted where α is 30,000 to 200,000 per cm, and no gap is given where it ends well below the cells' lowest transitions. The index is at 633 nm, from ε∞ in a finite field, with that spectrum's dispersion.", "check_against_measurements": {"summary": "Against measurements on dense films and bulk glasses of oxides and oxynitrides, this method's mean error, and its root-mean-square error in a change, were: density 1% low and 5% (45 cases); Young's modulus 18% low and 21% (29 cases); index 1% high and 3% (34 cases); dielectric constant κ 3% low and 37% (76 cases); Tauc gap 13% low and 23% (31 cases, and 1 with no value). Over amorphous materials of all sorts, they were 1% high and 2% for 50 bond lengths, and 1% high and 13% for 53 coordination numbers. No formation energy or thermal conductivity was compared.", "properties": {"density": {"bar": "met", "least_change_taken_as_resolved": "12%"}, "Young's modulus": {"bar": "missed, with an error in a change of 21% (23% among films), against a bar of 11% and 64% for predicting no change", "least_change_taken_as_resolved": "26%"}, "refractive index": {"bar": "missed, with an error in a change of 4.1% among films, against a bar of 3.5% and 19% for predicting no change", "least_change_taken_as_resolved": "7%"}, "dielectric constant κ": {"bar": "missed, with an error in a change of 37% (45% among films), against a bar of 15% and 90% for predicting no change", "least_change_taken_as_resolved": "57%"}, "Tauc gap": {"bar": "missed, with an error in a change of 23%, against a bar of 9% and 39% for predicting no change", "least_change_taken_as_resolved": "26%"}, "mean bond length": {"bar": "missed, with an error in a change of 2.7% among films, against a bar of 2% and 22% for predicting no change", "least_change_taken_as_resolved": "4%"}, "mean coordination number": {"bar": "missed, with an error in a change of 13% (15% among films), against a bar of 10% and 69% for predicting no change", "least_change_taken_as_resolved": "17%"}}}, "atoms_in_the_cell": {"Hf": 20, "O": 66, "Ti": 8, "Zr": 5}, "density_g_per_cm3": 7.408, "youngs_modulus_gpa": 142.088, "mean_coordination": 6.121, "mean_bond_length_angstrom": 2.061, "formation_energy_ev_per_atom": -3.601, "static_dielectric_constant": 21.755, "refractive_index": 2.154, "tauc_gap_ev": 4.334, "bulk_modulus_gpa": 124.193, "shear_modulus_gpa": 54.26, "electronic_dielectric_constant": 4.469, "hse06_gap_between_levels_at_gamma_ev": 4.003, "failures": [], "structure_from_the_learned_potential": {"cubic_cell_side_angstrom": 10.735, "positions_angstrom": {"Hf": [[3.628, 0.453, 10.024], [0.59, 2.526, 9.549], [7.294, 1.646, 9.555], [2.176, 3.956, 6.957], [3.744, 4.845, 9.9], [0.662, 5.965, 10.082], [7.983, 2.112, 2.778], [9.661, 5.689, 5.942], [8.656, 8.66, 1.146], [4.936, 3.135, 1.617], [5.982, 10.675, 1.388], [1.474, 7.567, 6.769], [8.084, 5.235, 3.075], [4.51, 9.507, 6.709], [10.089, 9.3, 5.043], [0.44, 9.387, 9.372], [4.799, 5.374, 4.751], [6.297, 6.623, 7.911], [5.639, 7.99, 3.338], [10.137, 2.336, 5.392]], "O": [[1.743, 2.635, 2.705], [9.932, 5.413, 8.791], [0.154, 1.688, 0.763], [2.145, 7.986, 2.131], [9.795, 8.682, 3.021], [8.006, 6.632, 1.641], [8.25, 9.935, 5.192], [6.976, 9.059, 2.203], [9.32, 3.552, 6.896], [7.786, 0.354, 8.175], [6.315, 0.835, 3.326], [9.0, 2.802, 9.568], [0.782, 2.486, 7.4], [9.305, 8.891, 8.856], [4.007, 7.181, 4.127], [3.407, 10.549, 8.07], [3.31, 3.756, 0.684], [5.643, 9.31, 4.941], [0.396, 4.103, 0.229], [6.821, 1.91, 0.964], [10.339, 9.766, 0.531], [7.932, 1.864, 5.088], [7.464, 10.477, 10.576], [2.3, 9.607, 10.437], [10.461, 7.099, 0.795], [2.963, 4.875, 5.348], [1.028, 5.073, 2.702], [3.368, 7.921, 6.967], [1.815, 4.526, 8.926], [1.132, 10.463, 3.085], [5.61, 0.712, 6.421], [5.63, 3.533, 5.701], [0.866, 9.434, 7.181], [4.346, 1.209, 1.116], [4.304, 9.453, 2.457], [7.311, 5.406, 9.292], [8.705, 0.247, 2.113], [6.563, 6.288, 4.012], [7.793, 5.485, 6.833], [0.079, 0.483, 5.622], [8.696, 4.146, 4.723], [1.2, 8.09, 4.64], [5.164, 6.078, 6.54], [4.906, 9.628, 10.666], [9.858, 7.677, 6.201], [3.226, 2.134, 6.603], [2.439, 1.965, 9.652], [0.459, 0.547, 8.846], [4.136, 3.983, 8.033], [9.065, 3.806, 1.966], [4.985, 6.576, 9.499], [10.038, 1.979, 3.319], [0.997, 3.436, 5.076], [4.064, 4.075, 3.237], [5.635, 4.406, 0.217], [5.244, 1.583, 9.098], [5.085, 7.055, 1.505], [7.409, 7.969, 10.29], [2.615, 6.415, 10.671], [6.957, 2.983, 7.823], [2.977, 10.257, 5.485], [1.034, 7.482, 8.783], [6.294, 8.651, 7.737], [6.656, 3.739, 2.886], [9.711, 6.204, 3.97], [0.83, 5.621, 6.595]], "Ti": [[4.929, 2.415, 7.345], [6.732, 0.18, 5.041], [2.204, 4.037, 3.679], [8.587, 4.314, 8.533], [0.189, 3.291, 1.871], [7.396, 3.476, 6.046], [10.518, 0.287, 1.928], [7.638, 9.446, 8.927]], "Zr": [[1.726, 0.594, 7.04], [6.514, 6.273, 0.264], [3.536, 8.162, 0.63], [2.641, 9.352, 3.697], [0.427, 7.093, 2.72]]}}, "structure_relaxed_by_dft": {"cubic_cell_side_angstrom": 10.7, "positions_angstrom": {"Hf": [[3.645, 0.462, 9.985], [0.575, 2.504, 9.524], [7.281, 1.619, 9.502], [2.134, 3.956, 6.92], [3.654, 4.758, 9.903], [0.615, 5.927, 10.015], [7.973, 2.114, 2.748], [9.599, 5.749, 5.959], [8.702, 8.52, 0.911], [4.888, 3.101, 1.648], [5.997, 10.61, 1.368], [1.468, 7.559, 6.74], [8.088, 5.236, 3.067], [4.509, 9.481, 6.671], [10.13, 9.332, 4.877], [0.519, 9.354, 9.375], [4.752, 5.446, 4.759], [6.223, 6.619, 7.971], [5.711, 8.019, 3.305], [10.094, 2.349, 5.412]], "O": [[1.76, 2.588, 2.766], [9.82, 5.476, 8.73], [0.227, 1.666, 0.793], [2.159, 7.979, 2.074], [9.731, 8.613, 2.926], [8.009, 6.559, 1.561], [8.286, 9.973, 5.061], [7.024, 8.968, 2.067], [9.272, 3.58, 6.889], [7.863, 0.304, 8.116], [6.315, 0.835, 3.298], [8.982, 2.787, 9.525], [0.748, 2.481, 7.361], [9.271, 8.774, 9.28], [4.005, 7.293, 4.135], [3.439, 10.541, 8.025], [3.226, 3.689, 0.749], [5.684, 9.303, 4.924], [0.35, 4.082, 0.227], [6.808, 1.895, 0.918], [10.427, 9.73, 0.596], [7.901, 1.912, 5.063], [7.414, 10.416, 10.485], [2.327, 9.569, 10.388], [10.408, 7.075, 0.756], [2.92, 4.943, 5.339], [1.047, 5.042, 2.672], [3.361, 7.913, 7.006], [1.745, 4.484, 8.895], [0.995, 10.307, 3.264], [5.596, 0.726, 6.402], [5.579, 3.569, 5.688], [0.899, 9.416, 7.229], [4.339, 1.188, 1.111], [4.365, 9.443, 2.437], [7.187, 5.298, 9.279], [8.674, 0.303, 2.043], [6.546, 6.283, 3.987], [7.719, 5.512, 6.839], [0.091, 0.501, 5.633], [8.651, 4.19, 4.744], [1.218, 7.999, 4.601], [5.126, 6.089, 6.557], [4.909, 9.579, 10.595], [9.849, 7.736, 6.143], [3.199, 2.155, 6.518], [2.454, 1.967, 9.534], [0.436, 0.55, 8.842], [4.095, 3.954, 8.02], [9.073, 3.801, 1.982], [4.865, 6.54, 9.539], [10.008, 1.99, 3.343], [0.97, 3.485, 5.078], [4.069, 4.094, 3.269], [5.53, 4.33, 0.206], [5.257, 1.557, 9.061], [5.047, 7.0, 1.558], [7.215, 7.845, 10.154], [2.543, 6.333, 10.665], [6.931, 2.947, 7.782], [2.97, 10.196, 5.454], [1.041, 7.448, 8.754], [6.271, 8.638, 7.691], [6.651, 3.749, 2.821], [9.706, 6.195, 3.955], [0.795, 5.625, 6.609]], "Ti": [[4.897, 2.413, 7.296], [6.741, 0.213, 5.013], [2.205, 4.026, 3.683], [8.525, 4.307, 8.511], [0.22, 3.264, 1.879], [7.351, 3.519, 6.024], [10.486, 0.257, 1.965], [7.615, 9.398, 8.889]], "Zr": [[1.726, 0.608, 7.026], [6.434, 6.174, 0.306], [3.566, 8.072, 0.559], [2.706, 9.243, 3.683], [0.439, 7.076, 2.698]]}}, "run_times": ["melt and quench on the learned potential PET-MAD-S 1.6 (with VASP's single points, to correct its pressure), 6 runs (99 to 102 atoms): 4,279 to 9,512 s each on 4 vCPUs (AMD EPYC).", "r²SCAN+rVV10 relaxation in VASP, 6 runs (99 to 102 atoms): 544 to 2,029 s each on 16 vCPUs (AMD EPYC, Intel Xeon).", "r²SCAN response to a field in VASP, 4 runs (99 to 102 atoms): 1,125 to 2,211 s each on 16 vCPUs (AMD EPYC, Intel Xeon).", "r²SCAN+rVV10 force constants in VASP, 4 runs (99 to 102 atoms): 729 to 1,182 s each on 16 vCPUs (AMD EPYC, Intel Xeon).", "r²SCAN+rVV10 elastic constants in VASP, 4 runs (99 to 102 atoms): 845 to 2,645 s each on 16 vCPUs (AMD EPYC).", "HSE06 levels in VASP, 4 runs (99 to 102 atoms): 178 to 307 s each on 16 vCPUs (AMD EPYC, Intel Xeon).", "r²SCAN optical spectrum in VASP, 4 runs (99 to 102 atoms): 771 to 1,187 s each on 16 vCPUs (AMD EPYC).", "r²SCAN+rVV10 elastic constants in VASP, with no result, 2 runs: 1,411 to 2,178 s each on 16 vCPUs (Intel Xeon)."]}